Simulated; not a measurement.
{"formula": "La3Cu2Si4", "space_group": "C2/m", "property": "optical response and colour of a metal", "method": {"name": "r²SCAN", "program": "dft", "known_error": "In our tests on 21 metals, its reflectance near 633 nm missed the measured one by 4 percentage points in the median, but by 19 to 28 in copper, TiN and AuAl₂, and in an earlier test by 38 in VN."}, "notes": ["The spectrum is that of independent particles, without local fields or spin–orbit coupling. The free electrons' damping isn't calculated, but taken as 0.1 eV. The transitions between bands are smeared by 0.1 eV, and their lifetimes, which would smooth peaks and dips, are left out.", "A reflectance is a flat surface's at normal incidence, and the colour is that of its mirror reflection in daylight. They and ε are means over polarisations. The film is free-standing and has that mean ε, and the sunlight is AM1.5G. The sphere is far smaller than the wavelength, and a value for a range is a mean over photon energy.", "r²SCAN puts the filled d bands of Cu too high, so any transitions from them begin too low, in a true metal by some tenths of an eV. r²SCAN misplaces the f levels of La, so the transitions from or to them are unreliable.", "The lowest plasmon is taken as the first energy at which ε₁ rises through zero with an ε₂ under 2, or under 5 if that zero is sharp. The strongest peak of energy loss can lie far higher. Over 8 eV ε₁ often grazes zero, so the plasmon can be many eV wide, and another zero could have counted. Its energy hasn't been tested against measurement."], "caution": "The crystal's structure or ground state is in some doubt; see the notes after the results.", "values": {"unscreened_plasma_energy_of_free_electrons_eV": 3.11, "least_unscreened_plasma_energy_over_polarisations_eV": 2.23, "polarisation_of_plasmon_and_onset": "in the direction in which the crystal conducts best", "lowest_plasmon_eV": 13.91, "interband_onset_eV": null, "reflectance_percent": {"450 nm": 48, "550 nm": 50, "633 nm": 51, "650 nm": 51}, "permittivity_at_633_nm": {"ε1": 2.2, "ε2": 19}, "interband_ε2": {"0.5 eV": 56, "0.75 eV": 35, "1 eV": 28, "1.25 eV": 22, "1.5 eV": 22, "2 eV": 18, "3 eV": 13, "5 eV": 8.4}, "colour_CIELAB": {"L*": 76, "a*": -1, "b*": 2, "C*": 2}, "sunlight_absorbed_by_an_opaque_piece_percent": 46, "daylight_through_a_10_nm_film_percent": 25, "width_of_hyperbolic_range_eV": 0.0, "absorption_of_a_small_sphere_in_water_um2_per_um3": {"400 to 700 nm": 15, "700 to 1350 nm": 5.7}, "mean_interband_ε2_from_800_to_2500_nm": 30}, "structure": {"cell": {"a": 11.487, "b": 4.119, "c": 8.518, "beta": 111.18}, "sites": [["La", "2a", 0, 0, 0], ["La", "4i", 0.3915, 0, 0.326], ["Cu", "4i", 0.3183, 0, 0.6855], ["Si", "4i", 0.1348, 0, 0.4089], ["Si", "4i", 0.2733, 0, 0.9388]], "relaxed_in": "r²SCAN", "starting_structure": "a calculated one from the Alexandria database"}, "ground_state": {"method": "r²SCAN", "program": "dft", "energy_above_hull_meV_per_atom": 112, "magnetic_order": "none"}, "notes_on_the_results": {"notes": ["The free electrons' plasma energy is 3.11 eV (3.8 along b, 3.1 at 30° from c and 2.2 at 51° from a). The plasmon is given for light polarised in the direction in which the crystal conducts best. That polarisation's ε₁ first rises through zero at 1.27 eV, but with an ε₂ of 21 that is too damped to count as a plasmon. The lowest zero that is sharp, or has little loss, is the plasmon at 13.91 eV.", "For light polarised in the direction in which the crystal conducts best, the ε₂ of the transitions between bands is already over 1 at 0.3 eV, the lowest energy that is looked at, so no onset is given. A clear window, in which it stays under 1 just above the plasmon, is looked for only where the plasmon lies under 5 eV.", "At 633 nm, by axis, ε is −0.35 + 20i along b, 1.6 + 17i at 19° from a and 5.2 + 18i at 40° from c. Depending on the polarisation, the reflectance runs from 48 to 54%, a contrast of 6 points.", "The absorption of a small sphere of it in water has no strong, clear peak between 0.5 and 5 eV, but rises to 60 μm² per μm³ by 5 eV. The sphere's plasmon needs ε₁ near −3.5 and a small ε₂.", "From 2.18 eV to 4.43 eV, ε₁ is negative for one polarisation and positive for another, and that is the widest of several such stretches. But to count as hyperbolic it has to be larger in size than ε₂ in both, and no such range is 0.05 eV wide. Within that stretch it comes nearest at 2.87 eV, where ε is −3.2 + 14i along b and 3.0 + 13i perpendicular to the bc plane.", "The remaining notes are on the crystal's structure and ground state.", "The crystal lies 112 meV per atom above another structure of this formula, one from Alexandria in space group C2/m too but with its atoms arranged differently."]}, "run_times": {"this_property": ["r²SCAN single point with independent-particle optics (9 atoms, 375 k-points, 134 bands, k·p interpolation between the k-points): 78 s on 16 vCPUs (Intel Xeon)."]}}